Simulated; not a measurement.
{"formula": "Cs2Np2O7", "space_group": "C2/m", "property": "Bader charges", "method": {"name": "r²SCAN+U (U = 1 eV on Np), with Bader's analysis of the density", "program": "our DFT code", "known_error": "In our tests on over 100 crystals, our DFT code's and VASP's mean charges of an element differed by 0.01 e in the median, and by about 0.3 e at most, in perchlorates, where our DFT code's match a calculation with all the electrons."}, "notes": ["Sites are numbered by element in the order of the structure's list, and are given only where an element's atoms differ by 0.05 e or more.", "A Bader charge is not an oxidation state: in a salt it's usually smaller, and in an alloy it also counts how the atoms share the space.", "Our own script averages the atoms' charges, and gives any maximum of the density on a bond between two like atoms of a non-metal or metalloid to those atoms.", "The values leave out spin–orbit coupling.", "The remaining notes are on the crystal's structure and ground state.", "The ground state's moments on neptunium are the spins alone, without the orbital moments that spin–orbit coupling brings. The real moments on neptunium, and their order, may be quite different, or they may vanish.", "With spin–orbit coupling a gap in r²SCAN+U is usually too narrow, so it needn't be nearer the real one than the gap without.", "r²SCAN+U can choose the wrong magnetic order, or give one to a crystal that really has none."], "structure": {"cell": {"a": 14.333, "b": 4.38, "c": 7.437, "beta": 113.66}, "sites": [["Cs", "4i", 0.4011, 0, 0.599], ["Np", "4i", 0.149, 0, 0.9914], ["O", "2a", 0, 0, 0], ["O", "4i", 0.0927, 0, 0.7237], ["O", "4i", 0.2036, 0, 0.2588], ["O", "4i", 0.3112, 0, 0.0032]], "relaxed_in": "r²SCAN+U (U = 1 eV on Np)", "starting_structure": "a guess, made by putting other elements into another crystal's structure, and relaxing or resizing it with learned potentials"}, "values": {"mean_charges_e": {"Cs": 0.9, "Np": 2.84, "O": -1.07}, "charges_of_unlike_sites_e": {"O1": -1.18, "O2": -0.98, "O3": -0.99, "O4": -1.18}, "mean_basin_volumes_Å3": {"Cs": 34.6, "Np": 14.8, "O": 16.3}}, "ground_state": {"method": "r²SCAN+U", "program": "our DFT code", "energy_above_hull_meV_per_atom": 0, "magnetic_order": "antiferromagnetic"}, "run_times": {"this_property": ["Our DFT code, r²SCAN+U single point with Bader charges (11 atoms, 200 k-points, spin-polarised): 72 s on 16 vCPUs (Intel Xeon)."]}}